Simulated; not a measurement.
{"formula": "NaLi2CuBr4", "space_group": "I-42m", "property": "point defect", "of": {"defect": "Br vacancy"}, "method": {"name": "HSE06 supercell at one k-point, with the atoms held where r²SCAN+rVV10 left them after a search in PBEsol, and corrected for its size", "program": "VASP 6.6.1, with our DFT code for the band gap and the permittivities, and pydefect 0.10.1 for the correction", "known_error": "Seven anion vacancies' levels were 0.5 eV from measured ones on average."}, "notes": ["Charges from +1 to −1 were calculated, in a supercell of 48 atoms whose images lie 11.1 Å apart. There, at one mean-value k-point, away from Γ, VASP relaxed eight defect structures with PBEsol, and then, with r²SCAN+rVV10, the best at each charge that the defect held. A relaxation stops, often at its first step in the second functional, once it is predicted to gain under 4 meV more in the first or 8 meV in the second, and that gain is counted. One that runs out of steps may have up to 50 meV left. The size correction (after Kumagai and Oba) uses a static permittivity of 4.7.", "Only the nearest neighbours are listed, so longer bonds may be left out.", "The remaining notes are on the crystal's structure and ground state.", "r²SCAN binds monovalent Cu in halides too weakly against divalent Cu and the metal, by 0.3 to 0.5 eV for each Cu atom in our tests against measurement. So it makes the real CuCl, CuBr and CuI unstable, and halides with less Cu too stable.", "r²SCAN+rVV10 puts Cu's and Ag's filled d levels too high, so such a compound's gap is typically 1 to 2 eV too narrow, and can close."], "caution": "Some of these results are doubtful; see the notes after them.", "structure": {"cell": {"a": 6.039, "c": 11.353}, "sites": [["Na", "2a", 0, 0, 0], ["Li", "4d", 0, 0.5, 0.25], ["Cu", "2b", 0, 0, 0.5], ["Br", "8i", 0.2263, 0.2263, 0.3675]], "relaxed_in": "r²SCAN+rVV10", "starting_structure": "a calculated one from the Alexandria database"}, "values": {"host_band_gap_eV": 4.03, "stable_charges": [1, -1], "transition_levels": [{"charges": "+1/-1", "above_valence_band_eV": 2.76, "below_conduction_band_eV": 1.27}]}, "ground_state": {"method": "r²SCAN+rVV10", "program": "our DFT code", "energy_above_hull_meV_per_atom": 66, "magnetic_order": "none"}, "notes_on_the_results": {"notes": ["VASP then ran HSE06 on three of the defect's structures and on the perfect cell, with the atoms held. Those are the states that were stable in r²SCAN or might become so, and the hybrid hasn't tested any other charge. The valence-band top is the perfect cell's highest level, moved by r²SCAN's step from its k-point to the true top, and the gap of 4.0 eV is HSE06's by our DFT code.", "As the Fermi level rises through the gap, the defect's charge goes from +1 to −1. (+1/−1) lies 2.76 eV above the valence-band top and 1.27 eV below the conduction-band bottom. It takes more than one electron at once (negative U), and there the charge 0 lies 0.11 eV higher.", "Counting from the valence-band top, the study from r²SCAN+rVV10's energies, in the same gap, has (+1/−1) at 2.65 eV.", "At a charge of +1, one Na atom nearby moves 1.7 Å away from the site, and then has 4 Br at 2.76 to 3.13 Å, 1 Cu at 3.14 Å and 2 Li at 3.23 Å. At a charge of −1, one Cu atom nearby moves 1.8 Å towards the site, and then has 2 Li at 2.58 Å, 1 Br at 2.71 Å and 1 Na at 2.88 Å.", "HSE06 often makes so wide a gap too narrow, by a few tenths of an eV or, in the widest, by over 2 eV, so levels may lie further from one edge or both than is given, and one just inside the true gap may be missed."]}, "run_times": {"this_property": ["Our DFT code, r²SCAN single point, 2 runs (8 atoms): 10 s (75 k-points) and 13 s (200 k-points) on 4 vCPUs (Intel Xeon).", "Our DFT code, r²SCAN single point with band energies, 3 runs (8 atoms): from 11 s (75 k-points, bands at 3 k-points) to 16 s (75 k-points, bands at 49 k-points) on 4 vCPUs (Intel Xeon), summing to 40 s.", "Our DFT code, HSE06 single point (8 atoms, 75 k-points): 33 s on 16 vCPUs (Intel Xeon).", "Our DFT code, r²SCAN DFPT Γ-point phonons, permittivity and Born charges with their ground state (8 atoms, 75 k-points, further k-points of its own for the field's response): 25 s on 16 vCPUs (Intel Xeon).", "pydefect, finite-size charge corrections, 9 runs: 2 s each on 4 vCPUs, summing to 18 s.", "Its runs, timed or not, include those on the perfect crystal, and the semilocal search for the defect's structures."]}}